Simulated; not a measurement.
{"formula": "Fe3RhIr", "space_group": "Cmcm", "property": "Bader charges", "method": {"name": "r²SCAN, with Bader's analysis of the density", "program": "our DFT code", "known_error": "In our tests on over 100 crystals, our DFT code's and VASP's mean charges of an element differed by 0.01 e in the median, and by about 0.3 e at most, in perchlorates, where our DFT code's match a calculation with all the electrons."}, "notes": ["Sites are numbered by element in the order of the structure's list, and are given only where an element's atoms differ by 0.05 e or more.", "A Bader charge is not an oxidation state: in a salt it's usually smaller, and in an alloy it also counts how the atoms share the space.", "Our own script averages the atoms' charges, and gives any maximum of the density on a bond between two like atoms of a non-metal or metalloid to those atoms.", "Electrons between the atoms, as in an electride, count as an atom's unless the density has a maximum there.", "The values leave out spin–orbit coupling.", "The remaining notes are on the crystal's structure and ground state.", "r²SCAN puts the magnetic metals Cr, Fe and Co too low in energy beside many of their compounds, so one that has been made can seem unstable, most of all where that element is among its competing phases.", "The magnetic orders were compared without spin–orbit coupling, which is strong on Rh and Ir, and can change which is lowest.", "r²SCAN can give a metal moments that are too large, or that the real one lacks, and can choose the wrong order."], "values": {"mean_charges_e": {"Fe": 0.52, "Rh": -0.53, "Ir": -1.03}, "charges_of_unlike_sites_e": {"Fe1": 0.41, "Fe2": 0.76, "Fe3": 0.39}, "mean_basin_volumes_Å3": {"Fe": 10.5, "Rh": 15.8, "Ir": 18.6}}, "structure": {"cell": {"a": 4.184, "b": 15.06, "c": 4.183}, "sites": [["Fe", "4c", 0, 0.0466, 0.25], ["Fe", "4c", 0, 0.25, 0.25], ["Fe", "4c", 0, 0.4532, 0.25], ["Rh", "4c", 0, 0.649, 0.25], ["Ir", "4c", 0, 0.8515, 0.25]], "relaxed_in": "r²SCAN", "starting_structure": "a calculated one from the Alexandria database"}, "ground_state": {"method": "r²SCAN", "program": "our DFT code", "energy_above_hull_meV_per_atom": 19, "magnetic_order": "ferromagnetic"}, "notes_on_the_results": {"notes": ["The remaining notes are on the crystal's structure and ground state.", "The crystal's relaxation began in space group P2_1/m with 10 atoms in the primitive cell, and ended within 0.03 Å of the higher symmetry of space group Cmcm."]}, "run_times": {"this_property": ["Our DFT code, r²SCAN single point with Bader charges (10 atoms, 672 k-points, spin-polarised): 59 s on 16 vCPUs (AMD EPYC)."]}}